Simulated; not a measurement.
{"formula": "RhCu14Zn", "space_group": "Amm2", "property": "electric field gradients and quadrupole couplings", "method": {"name": "r²SCAN", "program": "dft", "known_error": "In our tests on 74 crystals, 83 quadrupole couplings of various elements lay typically 10% from the measured ones, and within 25% four times in five, though small ones can be far off."}, "caution": "Some of these results are doubtful; see the notes after them.", "values": {"sites": null}, "structure": {"cell": {"a": 8.337, "b": 5.072, "c": 8.888}, "sites": [["Rh", "2a", 0, 0, 0], ["Cu", "2b", 0.5, 0, 0.1719], ["Cu", "2b", 0.5, 0, 0.6705], ["Cu", "4c", 0.2497, 0, 0.335], ["Cu", "4c", 0.2538, 0, 0.8345], ["Cu", "4d", 0, 0.2492, 0.7498], ["Cu", "4e", 0.5, 0.2485, 0.4202], ["Cu", "8f", 0.255, 0.2498, 0.5864], ["Zn", "2a", 0, 0, 0.501]], "relaxed_in": "r²SCAN", "starting_structure": "a calculated one from the Alexandria database"}, "ground_state": {"method": "r²SCAN", "program": "dft", "energy_above_hull_meV_per_atom": 28, "magnetic_order": "none"}, "notes_on_the_results": {"notes": ["The gradients are for atoms at rest. Vzz is the tensor's principal value of largest size, in 10²¹ V/m², and η its asymmetry. C_Q is the size of eQVzz/h, for ⁶³Cu, which has spin 3/2 and Q = −220 mb (Stone, IAEA, INDC(NDS)-0833, 2021). A site's number counts its element's sites in the structure's order. None is given as a value, since a gradient at Cu didn't settle.", "The gradient at Cu1 didn't settle, since its Vzz of about +0.22 changes by 0.14 on a coarser mesh of k-points.", "At Cu2, Vzz = −0.87 along a and η = 0.25, so ⁶³Cu has C_Q = 4.65 MHz and its NQR line at 2.35 MHz. A coarser mesh of k-points changes it by 10%.", "At Cu3, Vzz = +0.80 along its bonds to Cu and Zn and η = 0.44, so ⁶³Cu has C_Q = 4.23 MHz and its NQR line at 2.18 MHz. A coarser mesh of k-points changes it by 11%.", "At Cu4, Vzz = −1.65 along its bonds to Cu and Rh and η = 0.24, so ⁶³Cu has C_Q = 8.76 MHz and its NQR line at 4.42 MHz. A coarser mesh of k-points changes it by 7%.", "At Cu5, Vzz = −3.81 towards a neighbouring Rh and η = 0.35, so ⁶³Cu has C_Q = 20.3 MHz and its NQR line at 10.4 MHz.", "The gradient at Cu6 didn't settle, since its Vzz of about −0.20 changes by 0.12 on a coarser mesh of k-points.", "At Cu7, Vzz = −2.05 along its bonds to Cu and Rh and η = 0.51, so ⁶³Cu has C_Q = 10.9 MHz and its NQR line at 5.68 MHz.", "By Löwdin's projections, Cu4's d orbitals hold 9.79 electrons, and dxy + dx²−y² − (dxz + dyz)/2 − dz² is +0.01, with z along the axis of Vzz; Cu5's d orbitals hold 9.79 electrons, and dxy + dx²−y² − (dxz + dyz)/2 − dz² is +0.03, with z along the axis of Vzz; Cu7's d orbitals hold 9.80 electrons, and dxy + dx²−y² − (dxz + dyz)/2 − dz² is +0.01, with z along the axis of Vzz. These counts move charge from anions to cations, so they compare only between sites with like neighbours, and to about 0.03 electron. A positive imbalance makes Vzz more positive, but uneven p orbitals, which aren't counted, often outweigh it.", "Vzz at other sites: Rh −1.77, Zn −4.94.", "At another element's site that isn't called unsure, a coarser mesh of k-points may change the gradient by up to a quarter, or by 0.04 × 10²¹ V/m² where it is small."]}, "run_times": {"this_property": ["r²SCAN single point with electric field gradients, 2 runs (16 atoms): 57 s (500 k-points) and 1.7 min (1,024 k-points) on 16 vCPUs (Intel Xeon).", "r²SCAN single point (16 atoms, 1,200 k-points): 3.7 min on 16 vCPUs (Intel Xeon).", "Together these used 1.7 vCPU-hours."]}}